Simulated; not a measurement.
{"formula": "Sr4Sb3", "space_group": "I-43d", "property": "Bader charges", "method": {"name": "r²SCAN+rVV10, with Bader's analysis of the density", "program": "our DFT code", "known_error": "In our tests on over 100 crystals, our DFT code's and VASP's mean charges of an element differed by 0.01 e in the median, and by about 0.3 e at most, in perchlorates, where our DFT code's match a calculation with all the electrons."}, "notes": ["A Bader charge is not an oxidation state: in a salt it's usually smaller, and in an alloy it also counts how the atoms share the space.", "Our own script averages the atoms' charges, and gives any maximum of the density on a bond between two like atoms of a non-metal or metalloid to those atoms.", "Electrons between the atoms, as in an electride, count as an atom's unless the density has a maximum there.", "The values leave out spin–orbit coupling."], "caution": "The crystal's structure or ground state is in some doubt; see the notes after the results.", "structure": {"cell": {"a": 9.945}, "sites": [["Sr", "16c", 0.0731, 0.0731, 0.0731], ["Sb", "12a", 0.375, 0, 0.25]], "relaxed_in": "r²SCAN+rVV10", "starting_structure": "a calculated one, made by putting other elements into a structure from the Materials Project or the Crystallography Open Database and relaxing it with the learned potential PET-OMat"}, "values": {"mean_charges_e": {"Sr": 1.37, "Sb": -1.83}, "mean_basin_volumes_Å3": {"Sr": 21.4, "Sb": 53.4}}, "ground_state": {"method": "r²SCAN+rVV10", "program": "our DFT code", "energy_above_hull_meV_per_atom": 30, "magnetic_order": "none"}, "notes_on_the_results": {"notes": ["The remaining notes are on the crystal's structure and ground state.", "The crystal lies 30 meV per atom above another structure of this formula, one from OQMD in space group Pbam.", "Spin–orbit coupling takes the ground state's density of states at the Fermi level from 0.84 to 0.61 per eV per atom. So large a change may come from a sharp peak, and is then unreliable."]}, "run_times": {"this_property": ["Our DFT code, r²SCAN+rVV10 single point with Bader charges (14 atoms, 6×6×6 k-mesh): 70 s on 4 vCPUs (Intel Xeon)."]}}